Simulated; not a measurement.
{"formula": "Te2O3F2", "space_group": "P-1", "property": "phonon spectrum", "method": {"name": "harmonic phonons by finite displacements in r²SCAN+rVV10", "program": "The DFT code for the forces and phonopy 4.13 for the interpolation, with our own scripts for the force constants and sums", "known_error": "In our tests of r²SCAN on insulators without moments, the highest optical frequency at Γ, without any longitudinal shift, was typically 1.3% from the measured one (91 crystals) and the entropy at 298 K 1.2% (62), with nine in ten within about 6 and 4%, but one soft polar mode was 30% too low."}, "notes": ["The force constants are from frozen waves at 12 distinct wavevectors, on a superlattice that is at least 12 Å across.", "The LO–TO splitting is from Born charges and ε∞ found by perturbation theory with r²SCAN.", "The optical frequencies at Γ are without the shift of the longitudinal modes.", "The sums over the modes are given whether or not the crystal survives to each temperature, and leave out anharmonicity and thermal expansion.", "An instability between the calculated wavevectors could be missed, as could a weak one to a uniform strain.", "The Debye temperature is that of a Debye spectrum with the same mean frequency, and can lie far from the usual one, which rests on the sound waves.", "Wavevectors q are in the reciprocal axes of the conventional cell.", "The values leave out spin–orbit coupling.", "The remaining notes are on the crystal's structure and ground state.", "The gap in r²SCAN+rVV10 is typically 20 to 30% too narrow, by our tests."], "caution": "Some of these results are doubtful; see the notes after them.", "structure": {"cell": {"a": 5.073, "b": 6.225, "c": 6.821, "alpha": 98.32, "beta": 110.6, "gamma": 92.58}, "sites": [["Te", "2i", 0.1189, 0.4026, 0.2151], ["Te", "2i", 0.364, 0.0279, 0.7552], ["O", "2i", 0.0104, 0.8726, 0.7044], ["O", "2i", 0.14, 0.6838, 0.0665], ["O", "2i", 0.3874, 0.1504, 0.0699], ["F", "2i", 0.1762, 0.4606, 0.708], ["F", "2i", 0.3897, 0.8019, 0.5224]], "relaxed_in": "r²SCAN+rVV10", "starting_structure": "a calculated one from the Materials Project"}, "values": {"has_imaginary_modes": false, "highest_frequency_cm-1": 796, "optical_frequencies_at_gamma_cm-1": [78, 85, 92, 96, 127, 140, 140, 145, 162, 176, 180, 193, 197, 198, 210, 235, 248, 256, 280, 282, 299, 318, 333, 338, 365, 396, 432, 434, 446, 467, 502, 508, 521, 596, 640, 686, 688, 715, 733], "highest_longitudinal_frequency_at_gamma_cm-1": 796, "frequencies_at_zone_boundary_cm-1": {"q = (1/2, 1/2, 0)": [38, 58, 64, 71, 80, 94, 99, 127, 132, 142, 152, 157, 166, 187, 189, 193, 206, 211, 240, 256, 259, 274, 284, 313, 318, 328, 349, 378, 389, 425, 436, 444, 471, 502, 509, 530, 609, 659, 689, 705, 728, 736], "q = (0, 0, 1/2)": [39, 48, 62, 70, 70, 86, 112, 119, 129, 146, 148, 170, 177, 184, 186, 190, 214, 223, 236, 238, 267, 270, 283, 312, 316, 341, 341, 387, 424, 429, 452, 464, 472, 506, 508, 520, 601, 640, 687, 714, 722, 748], "q = (1/2, 1/2, 1/2)": [46, 61, 68, 73, 82, 86, 98, 102, 129, 143, 156, 164, 177, 180, 180, 209, 210, 229, 231, 249, 254, 279, 280, 308, 325, 328, 347, 380, 398, 432, 434, 444, 472, 495, 517, 541, 605, 664, 689, 698, 726, 734], "q = (0, 1/2, 1/2)": [53, 64, 72, 77, 81, 86, 109, 111, 127, 128, 152, 173, 179, 180, 186, 191, 212, 222, 228, 249, 256, 263, 291, 305, 322, 336, 370, 398, 407, 419, 442, 449, 474, 519, 523, 524, 620, 625, 648, 690, 756, 763], "q = (0, 1/2, 0)": [54, 60, 60, 70, 80, 84, 121, 122, 129, 135, 149, 160, 172, 180, 190, 191, 201, 224, 241, 250, 256, 256, 301, 316, 321, 335, 374, 394, 422, 422, 443, 450, 473, 519, 520, 535, 612, 623, 652, 694, 756, 761], "q = (1/2, 0, 1/2)": [56, 61, 72, 75, 87, 95, 103, 107, 138, 141, 152, 172, 174, 182, 186, 197, 215, 225, 234, 247, 257, 261, 305, 317, 322, 327, 358, 373, 400, 417, 426, 438, 479, 520, 520, 530, 609, 642, 673, 692, 752, 757], "q = (1/2, 0, 0)": [64, 66, 67, 75, 76, 83, 93, 119, 144, 146, 152, 159, 162, 179, 195, 197, 202, 221, 246, 251, 264, 269, 298, 298, 325, 328, 349, 358, 400, 419, 433, 439, 481, 504, 526, 530, 607, 653, 667, 691, 734, 778]}, "dispersion_cm-1": {"(ζ, 0, 0)": {"ζ = 0": [0, 0, 0, 78, 89, 92, 97, 127, 140, 141, 147, 162, 179, 180, 193, 198, 204, 214, 235, 248, 256, 280, 290, 304, 319, 333, 348, 367, 396, 432, 436, 467, 474, 502, 511, 521, 636, 640, 686, 693, 715, 780], "ζ = 1/4": [36, 40, 48, 82, 86, 88, 95, 121, 139, 146, 148, 164, 166, 184, 194, 196, 202, 220, 238, 251, 261, 273, 293, 303, 318, 335, 348, 363, 396, 426, 432, 453, 476, 505, 519, 527, 620, 652, 667, 700, 724, 779], "ζ = 1/2": [64, 66, 67, 75, 76, 83, 93, 119, 144, 146, 152, 159, 162, 179, 195, 197, 202, 221, 246, 251, 264, 269, 298, 298, 325, 328, 349, 358, 400, 419, 433, 439, 481, 504, 526, 530, 607, 653, 667, 691, 734, 778]}, "(0, ζ, 0)": {"ζ = 0": [0, 0, 0, 78, 86, 92, 122, 127, 140, 140, 145, 162, 180, 180, 193, 198, 201, 211, 235, 248, 256, 280, 285, 311, 333, 335, 353, 396, 432, 434, 439, 467, 470, 502, 521, 535, 604, 640, 686, 695, 715, 769], "ζ = 1/4*": [23, 35, 47, 75, 81, 93, 121, 127, 132, 139, 146, 162, 176, 180, 192, 196, 200, 218, 237, 249, 256, 265, 298, 314, 326, 336, 362, 395, 426, 428, 442, 459, 471, 512, 520, 535, 606, 636, 662, 695, 737, 767], "ζ = 1/2": [54, 60, 60, 70, 80, 84, 121, 122, 129, 135, 149, 160, 172, 180, 190, 191, 201, 224, 241, 250, 256, 256, 301, 316, 321, 335, 374, 394, 422, 422, 443, 450, 473, 519, 520, 535, 612, 623, 652, 694, 756, 761]}, "(0, 0, ζ)": {"ζ = 0": [0, 0, 0, 78, 87, 92, 97, 127, 140, 140, 151, 162, 180, 186, 193, 198, 210, 215, 235, 248, 256, 280, 284, 308, 318, 333, 338, 396, 426, 432, 444, 467, 482, 502, 512, 521, 598, 640, 686, 715, 722, 748], "ζ = 1/4*": [25, 28, 45, 74, 79, 90, 104, 123, 135, 143, 151, 169, 177, 187, 189, 192, 212, 217, 236, 245, 260, 275, 285, 310, 316, 338, 340, 391, 426, 429, 446, 467, 477, 502, 512, 520, 600, 640, 686, 714, 722, 748], "ζ = 1/2": [39, 48, 62, 70, 70, 86, 112, 119, 129, 146, 148, 170, 177, 184, 186, 190, 214, 223, 236, 238, 267, 270, 283, 312, 316, 341, 341, 387, 424, 429, 452, 464, 472, 506, 508, 520, 601, 640, 687, 714, 722, 748]}}, "density_of_states": {"bin_width_cm-1": 40, "percent_of_modes": [1, 9, 8, 8, 12, 7, 7, 6, 6, 4, 6, 5, 4, 3, 0, 3, 3, 3, 3, 1]}, "mean_frequency_cm-1": 316, "mean_frequency_by_element_cm-1": {"Te": 180, "O": 432, "F": 276}, "debye_temperature_of_the_mean_frequency_K": 605, "widest_gap_cm-1": 18, "branch_groups": [{"branches": 36, "range_cm-1": [0, 576], "kinetic_energy_percent": {"O": 35, "F": 33, "Te": 32}}, {"branches": 6, "range_cm-1": [594, 796], "kinetic_energy_percent": {"O": 90}}], "zero_point_energy_meV_per_atom": 58.7, "vibrational_free_energy_meV_per_atom": {"50 K": 58, "100 K": 56, "200 K": 44, "298 K": 23, "600 K": -77, "1000 K": -266}, "vibrational_entropy_J_per_K_mol_atoms": {"50 K": 2.4, "100 K": 7.2, "200 K": 16.3, "298 K": 23.6, "600 K": 38.9, "1000 K": 51.2}, "isochoric_heat_capacity_J_per_K_mol_atoms": {"50 K": 4.4, "100 K": 9.7, "200 K": 16.5, "298 K": 20.0, "600 K": 23.4, "1000 K": 24.4}, "isochoric_specific_heat_at_298_K_J_per_g_K": 0.41, "mean_on_site_force_constant_N_per_m": {"Te": 407, "O": 214, "F": 110}, "rms_displacement_along_one_axis_at_298_K_Å": null, "rms_displacement_along_one_axis_at_0_K_Å": null, "rms_displacement_by_axis_at_298_K_Å": null}, "ground_state": {"method": "r²SCAN+rVV10", "program": "dft", "energy_above_hull_meV_per_atom": 0, "magnetic_order": "none"}, "notes_on_the_results": {"notes": ["No mode is imaginary at the wavevectors that were calculated. Between them the interpolation dips to 8i cm⁻¹ in a few modes, which is probably its own error.", "The zone's boundary is listed only where a wave doubles the cell. The softest mode there has 72% of its kinetic energy on Te, 14% on O and 13% on F.", "The displacements are unsettled and may be far off, and the sums at 50 to 200 K are less sure than the rest, since they rest on the longest waves, which the interpolation makes too soft.", "The dispersion's lines are in the reciprocal axes of the conventional cell, and run from Γ up to the wave that doubles the primitive cell. A point with * is interpolated, which is least sure for the lowest branches, and can make a real mode imaginary. At ζ = 0 the longitudinal modes have their shift for that direction. Here the interpolation may well make the lowest modes too soft."]}, "run_times": {"this_property": ["r²SCAN+rVV10 single point, 43 runs (14 atoms, 64 k-points): 15 to 21 s each on 4 vCPUs (AMD EPYC), summing to 12 min.", "r²SCAN+rVV10 single point, 231 runs: from 9 s (28 atoms, 32 k-points) to 29 s (56 atoms, 16 k-points) on 16 vCPUs (AMD EPYC), summing to 60 min.", "r²SCAN DFPT permittivity and Born charges with their ground state (14 atoms, 48 k-points, further k-points of its own for the field's response): 13 s on 16 vCPUs (AMD EPYC).", "phonopy, phonon spectrum and thermal properties from given force constants (14 atoms): 7 s on 4 vCPUs (AMD EPYC).", "phonopy, phonon density of states from given force constants (14 atoms): 4 s on 4 vCPUs (AMD EPYC).", "phonopy, phonon dispersion from given force constants (14 atoms): 1 s on 4 vCPUs (AMD EPYC).", "Together these used 17 vCPU-hours."]}}